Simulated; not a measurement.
{"formula": "InAl3As4", "space_group": "P-43m", "property": "point defect", "of": {"defect": "As vacancy"}, "method": {"name": "HSE06 supercell at one k-point, with the atoms relaxed from where r²SCAN left them after a search in PBEsol, and corrected for its size, with r²SCAN's changes of energy in a larger supercell of 96 atoms", "program": "VASP 6.6.1, with our DFT code for the band gap and the permittivities, and pydefect 0.10.1 for the correction", "known_error": "Seven anion vacancies' levels were 0.5 eV from measured ones on average; those tests had no larger supercell and no relaxation in the hybrid."}, "notes": ["The remaining notes are on the crystal's structure and ground state.", "The gap in r²SCAN is typically 20 to 30% too narrow, by our tests."], "caution": "Some of these results are doubtful; see the notes after them.", "values": {"host_band_gap_eV": 2.18, "stable_charges": [3, 1, -1, -2, -3], "further_charges_may_be_stable": true, "transition_levels": [{"charges": "+3/+1", "above_valence_band_eV": 0.25, "below_conduction_band_eV": 1.93}, {"charges": "+1/-1", "above_valence_band_eV": 1.3, "below_conduction_band_eV": 0.88}, {"charges": "-1/-2", "above_valence_band_eV": 1.88, "below_conduction_band_eV": 0.3}, {"charges": "-2/-3", "above_valence_band_eV": 1.92, "below_conduction_band_eV": 0.26}]}, "structure": {"cell": {"a": 5.78}, "sites": [["In", "1a", 0, 0, 0], ["Al", "3c", 0, 0.5, 0.5], ["As", "4e", 0.2606, 0.2606, 0.2606]], "relaxed_in": "r²SCAN", "starting_structure": "an ordered model of a disordered alloy, made by putting other elements into a structure from the Materials Project or the Crystallography Open Database and relaxing it with the learned potential PET-OMat"}, "ground_state": {"method": "r²SCAN", "program": "our DFT code", "energy_above_hull_meV_per_atom": 11, "magnetic_order": "none"}, "notes_on_the_results": {"notes": ["Charges from +3 to −3 were calculated, in a supercell of 48 atoms whose images lie 10.0 Å apart. There, at one mean-value k-point, away from Γ, VASP relaxed 20 defect structures with PBEsol, and then, with r²SCAN, the best at each charge that the defect held. A relaxation stops, often at its first step in the second functional, once it is predicted to gain under 4 meV more in the first or 8 meV in the second, and that gain is counted. One that runs out of steps may have up to 50 meV left. The size correction (after Kumagai and Oba) uses a static permittivity of 11.2.", "VASP then relaxed the perfect cell and seven of the defect's structures in HSE06, on the same lattice. The perfect cell's atoms hardly moved. The valence-band top is the perfect cell's highest level, moved by r²SCAN's step from its k-point to the true top, and the gap of 2.2 eV is HSE06's by our DFT code.", "With r²SCAN, VASP also relaxed the states that are stable or nearly so in a larger supercell, of 96 atoms whose images lie 14.2 Å apart, and corrected them likewise. That changed their energies by −0.04 eV at +3, −0.04 eV at +2, −0.06 eV at +1, −0.04 eV at 0, +0.08 eV at −1, −0.03 eV at −2 and +0.08 eV at −3. HSE06 wasn't run in that cell, and its energies at those charges are given the same changes. A still larger cell might move a level by up to as much again, either way.", "As the Fermi level rises through the gap, the defect's charge goes from +3 to +1, then −1, then −2, then −3. (+3/+1) lies 0.25 eV above the valence-band top and 1.93 eV below the conduction-band bottom. It takes more than one electron at once (negative U), and there the charge +2 lies 0.19 eV higher. (+1/−1) lies 1.30 eV above the valence-band top and 0.88 eV below the conduction-band bottom. It takes more than one electron at once, but there the charge 0 lies 0.01 eV higher, so near that a negative U isn't shown. (−1/−2) lies 1.88 eV above the valence-band top and 0.30 eV below the conduction-band bottom. (−2/−3) lies 1.92 eV above the valence-band top and 0.26 eV below the conduction-band bottom.", "Counting from the valence-band top, the study from r²SCAN's energies, in the same gap, has (+3/+1) at 0.14 eV; (+1/0) at 1.19 eV; (0/−1) at 1.32 eV; (−1/−2) at 1.76 eV; (−2/−3) at 1.89 eV.", "At a charge of +3, its 3 nearest Al (at first 2.47 Å away) move about 0.6 Å outwards, and its nearest In (at first 2.61 Å away) moves about 0.45 Å outwards. At a charge of +1, its 3 nearest Al (at first 2.47 Å away) move by up to 0.5 Å outwards and 0.2 Å inwards, and its nearest In (at first 2.61 Å away) moves about 0.7 Å inwards. At a charge of −1, its 3 nearest Al (at first 2.47 Å away) move by 0.1 to 0.4 Å inwards, and its nearest In (at first 2.61 Å away) moves about 0.65 Å inwards. At a charge of −2, with one unpaired electron and 48% of the atoms' spin on two Al and one In, one In atom nearby moves 1.5 Å towards the site, and then has 3 Al at 2.73 to 2.94 Å and 3 As at 3.03 to 3.14 Å. At a charge of −3, one In atom nearby moves 2.0 Å, into the empty site, and then has 3 Al at 2.65 Å.", "The defect's own relaxation in HSE06 gained 0.01 eV at +3, 0.01 eV at +2, 0.01 eV at +1, 0.01 eV at 0, 0.01 eV at −1, 0.01 eV at −2 and 0.01 eV at −3.", "The following capture's numbers are only for information, and aren't settled, since one of its two states isn't counted as stable. At a charge of −1 the defect can capture a hole from the valence-band top, which frees 1.29 eV. The atoms then move, by 7.2 amu^½ Å in mass-weighted distance, and give 0.53 eV to phonons, so the emission peaks at 0.77 eV. Of that relaxation, 0.03 eV is the correction for the cell's size, mostly for the ions' polarisation beyond it. The motion and its forces are only those within the cell. By the forces that set off that motion, the phonons' mean energy is 20 meV, and so the Huang–Rhys factor is 26. That makes the band 0.24 eV wide at half its height in the cold, and 0.40 eV at 300 K. The two states' parabolas cross 0.28 eV up, which is the classical barrier to capture without light. Any error in HSE06's gap passes into these energies. This capture is at the level (0/−1), 1.29 eV above the valence-band top and 0.89 eV below the conduction-band bottom. That isn't among the levels above, since the state at a charge of 0 misses being stable by 0.01 eV where it comes nearest. In that state, with one unpaired electron and 37% of the atoms' spin on two Al, its 3 nearest Al (at first 2.47 Å away) move by under 0.05 Å on average, and its nearest In (at first 2.61 Å away) moves about 0.9 Å inwards.", "That near the valence-band top, and at so high a charge, (+3/+1) may not lie in the gap at all, given the error of the correction for the cell's size. That near the conduction-band bottom, and at so high a charge, (−2/−3) may not lie in the gap at all, given the error of the correction for the cell's size.", "At a charge of −3 it has in effect become In on As's site beside a vacancy of In. No barrier to that change was calculated, so a plain vacancy may persist, with other levels. Only the nearest neighbours are listed, so longer bonds may be left out.", "The charge −2 is stable by only 0.02 eV, which is within this method's error, so it may not be stable at all."]}, "run_times": {"this_property": ["Our DFT code, r²SCAN single point (8 atoms, 54 k-points): 5 s on 4 vCPUs (AMD EPYC).", "Our DFT code, HSE06 single point (8 atoms, 54 k-points): 14 s on 16 vCPUs (AMD EPYC).", "Our DFT code, r²SCAN single point with band energies (8 atoms, 5×5×5 k-mesh, bands at 4 k-points): 5 s on 4 vCPUs (AMD EPYC).", "Our DFT code, r²SCAN DFPT Γ-point phonons, permittivity and Born charges with their ground state (8 atoms, 5×5×5 k-mesh, further k-points of its own for the field's response): 29 s on 16 vCPUs (AMD EPYC).", "pydefect, finite-size charge corrections, 36 runs: 2 to 3 s each on 4 vCPUs, summing to 73 s.", "Its runs, timed or not, include those on the perfect crystal, and the semilocal search for the defect's structures."]}}